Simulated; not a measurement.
{"formula": "KNa2DyCl6", "space_group": "R3", "property": "relaxed structure and formation energy", "method": {"name": "r²SCAN+rVV10", "program": "our DFT code"}, "notes": ["A learned potential took the relaxation's first steps, and DFT finished it. No distortion of lower symmetry was looked for, except any that an order of spins or orbitals brings, so the crystal may be unstable against one.", "The hull is built from a list of measured and predicted phases of these elements, in the same method. Most of those were relaxed by a learned potential and then loosely by DFT, which in a few left the potential's cell as it was.", "A label such as Na1 counts that element's sites, in the structure's order.", "The formation energy is relative to bcc K, bcc Na, hcp Dy (taken without spin, though weak 5d moments would lower that metal by about 20 meV per atom in r²SCAN with 4f frozen) and Cl₂ molecules.", "Our list of phases has no other structure of this formula, so none was compared.", "Dy is calculated as trivalent, with its 4f electrons held in the core, so their moment and levels are left out. Its PAW file is pslibrary's, regenerated with an added f projector that was set by agreement with VASP.", "Holding 4f in the core leaves false steps in formation energy from one lanthanide to the next. The energy above the hull mostly cancels these steps. A frozen 4f shell overstates the lanthanides' contraction. In our r²SCAN tests against measured cells, insulators' volumes were typically 2% too large with Pr or Nd and 1 to 2% too small with Dy to Tm, against 0.5% too large with Y, La or Lu.", "The gap in r²SCAN+rVV10 is usually too narrow, but the 4f levels that are left out, above all Pr's and Tb's, can really lie inside a wide gap, and make the real one narrower still."], "structure": {"cell": {"a": 7.045, "c": 19.079}, "sites": [["K", "3a", 0, 0, 0], ["Na", "3a", 0, 0, 0.1997], ["Na", "3a", 0, 0, 0.713], ["Dy", "3a", 0, 0, 0.5174], ["Cl", "9b", 0.0172, 0.3378, 0.1138], ["Cl", "9b", 0.0723, 0.7139, 0.2735]], "relaxed_in": "r²SCAN+rVV10", "before_relaxation": {"source": "a calculated one from the Alexandria database", "space_group": "R3", "cell": {"a": 7.199, "c": 19.607}, "sites": [["K", "3a", 0, 0, 0], ["Na", "3a", 0, 0, 0.2002], ["Na", "3a", 0, 0, 0.7128], ["Dy", "3a", 0, 0, 0.5158], ["Cl", "9b", 0.0224, 0.3426, 0.1134], ["Cl", "9b", 0.0719, 0.7066, 0.2702]]}}, "values": {"formation_energy_eV_per_atom": -2.403, "energy_above_hull_meV_per_atom": 30, "band_gap_eV": 6.04, "gap_is_direct": true, "least_direct_gap_eV": 6.04, "density_g_per_cm3": 2.8, "volume_Å3_per_atom": 27.34, "magnetic_order_without_4f_moments": "none", "dimensions_of_bonding": 3, "is_polar": true, "nearest_neighbours_Å": {"Dy–Cl": 2.64, "Na–Cl": 2.71, "K–Cl": 3.0}, "neighbours": {"K": "6 Cl (3 at 3.00 and 3 at 3.18 Å) [KCl₆ octahedron, angles 78 to 106°]", "Na1": "6 Cl (3 at 2.71 and 3 at 2.84 Å) [NaCl₆ octahedron, angles 80 to 96°]", "Na2": "6 Cl (3 at 2.77 and 3 at 2.86 Å) [NaCl₆ octahedron, angles 76 to 100°]", "Dy": "6 Cl (3 at 2.64 and 3 at 2.65 Å) [DyCl₆ octahedron, angles 83 to 96°]", "Cl1": "1 Dy at 2.64 Å, 2 Na at 2.77 and 2.84 Å and 1 K at 3.18 Å", "Cl2": "1 Dy at 2.65 Å, 2 Na at 2.71 and 2.86 Å and 1 K at 3.00 Å"}, "shortest_distances_of_other_pairs_Å": {"Na–Dy": 3.73, "K–Na": 3.81}, "lowest_mixture_of_other_formulas": [{"formula": "NaCl", "space_group": "Fm-3m", "share_of_atoms": 0.4, "formation_energy_eV_per_atom": -2.147, "structure_is_from": "the Materials Project"}, {"formula": "KDy2Cl7", "space_group": "P2_1/c", "share_of_atoms": 0.333, "formation_energy_eV_per_atom": -2.662, "structure_is_from": "the Materials Project"}, {"formula": "K2DyCl5", "space_group": "Pnma", "share_of_atoms": 0.267, "formation_energy_eV_per_atom": -2.576, "structure_is_from": "the Materials Project"}], "energy_above_that_mixture_meV_per_atom": 30}, "notes_on_the_results": {"notes": ["Through its 6 Cl, Na1 shares edges with 3 Dy, and corners with 6 Na (Na–Cl–Na 126 to 146°). Through its 6 Cl, Na2 shares a face with 1 Dy, and corners with 6 Na (Na–Cl–Na 126 to 146°) and 3 Dy. Through its 6 Cl, Dy shares a face with 1 Na, edges with 3 Na, and corners with 3 Na. That count leaves out K.", "No moments survive from a start with parallel spins.", "The band gap is direct, at a point near k = (0.4, −0.38, 0.24). The valence bands are as high at the zone-boundary point k = (0, 0.5, 1), to within 0.01 eV. Here k is in the reciprocal axes of the conventional cell."], "on_the_method": {"known_error": "On compounds with a large volume per atom in our tests, it missed measured formation enthalpies by 0.06 eV per atom and volumes by 1.7% on average. Its competing phases and elements may have used any of our builds. Put on one zero, their energies agreed within 0.13 meV per atom in nine of ten, but about one magnetic run in fifty ended in another state."}}, "run_times": {"relaxation_and_ground_state": ["The learned potential PET-OMat, first guess at the structure, which DFT may not use (10 atoms): 9 s on 4 vCPUs (AMD EPYC).", "Our DFT code, r²SCAN+rVV10 single point, 2 runs (10 atoms): 23 s (162 k-points) and 25 s (50 k-points, spin-polarised) on 4 vCPUs (Intel Xeon).", "Our DFT code, r²SCAN+rVV10 relaxation (10 atoms, 50 k-points, 5 steps): 8 s on 16 vCPUs (Intel Xeon).", "Our DFT code, r²SCAN+rVV10 single point with band energies, 3 runs (10 atoms, 50 k-points): from 18 s (bands at 30 k-points) to 25 s (bands at 39 k-points) on 4 vCPUs (Intel Xeon), summing to 65 s.", "Together these used 10 vCPU-minutes."]}}